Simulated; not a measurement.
{"formula": "Pd2Pt2Au3", "space_group": "C2/m", "property": "electric field gradients and quadrupole couplings", "method": {"name": "r²SCAN", "program": "our DFT code", "known_error": "These runs use's own PAW data, which differ from the ground state's."}, "notes": ["The gradients are for atoms at rest. Vzz is the tensor's principal value of largest size. A coupling is the size of eQVzz/h, for the isotope's tabulated quadrupole moment Q (Stone, IAEA, INDC(NDS)-0833, 2021). A site's number counts its element's sites in the structure's order.", "Spin–orbit coupling is left out, which can move the gradients at and beside Pt and Au. In our tests it moved some heavy elements' by next to nothing, and Bi's in Bi₂Se₃ by over half.", "We haven't compared a gradient at Pt with measurement, so the known error doesn't cover it."], "caution": "Some of these results are doubtful; see the notes after them.", "values": {"sites": {"Pd": {"Vzz_1e21_V_per_m2": -2.05, "asymmetry": 0.54, "isotope": "105Pd", "quadrupole_coupling_size_MHz": 32.7, "highest_NQR_line_MHz": 9.33}, "Pt": {"Vzz_1e21_V_per_m2": -6.87, "asymmetry": 0.16}, "Au1": {"Vzz_1e21_V_per_m2": -1.65, "asymmetry": 0.28, "Vzz_axis": "towards a neighbouring Pt", "isotope": "197Au", "quadrupole_coupling_size_MHz": 21.9, "highest_NQR_line_MHz": 11.1}, "Au2": {"Vzz_1e21_V_per_m2": -1.46, "asymmetry": 0.29, "Vzz_axis": "along its bonds to Pd and Pt", "isotope": "197Au", "quadrupole_coupling_size_MHz": 19.3, "highest_NQR_line_MHz": 9.8}}}, "structure": {"cell": {"a": 8.874, "b": 3.971, "c": 6.472, "beta": 99.28}, "sites": [["Pd", "4i", 0.4299, 0, 0.2931], ["Pt", "4i", 0.1429, 0, 0.4341], ["Au", "2a", 0, 0, 0], ["Au", "4i", 0.2861, 0, 0.8533]], "relaxed_in": "r²SCAN", "starting_structure": "a calculated one from the Alexandria database"}, "ground_state": {"method": "r²SCAN", "program": "our DFT code", "energy_above_hull_meV_per_atom": 45, "magnetic_order": "none"}, "notes_on_the_results": {"notes": ["By Löwdin's projections in our DFT code, Au1's d orbitals hold 9.74 electrons, and dxy + dx²−y² − (dxz + dyz)/2 − dz² is +0.02, with z along the axis of Vzz; Au2's d orbitals hold 9.73 electrons, and dxy + dx²−y² − (dxz + dyz)/2 − dz² is +0.01, with z along the axis of Vzz. These counts move charge from anions to cations, so they compare only between sites with like neighbours, and to about 0.03 electron. A positive imbalance makes Vzz more positive, but uneven p orbitals, which aren't counted, often outweigh it.", "The gradient at Pd and Pt is what is left of large parts that cancel. In our repeats of gradients over 0.3 × 10²¹ V/m² that passed our other checks, our DFT code's and VASP's sizes differed by over a quarter at 3 of 36 sites of Pd.", "The gradient at Au1 and Au2 is less sure than the known error says. Those of linear gold(I) were 11 to 38% too small, and those of square-planar gold(III) up to 1.9 mm/s off, most of all where the measured one is near zero.", "At Pd and Pt, a coarser mesh of k-points may change the gradient by up to a quarter, or by 0.04 × 10²¹ V/m² where it is small."]}, "run_times": {"this_property": ["Our DFT code, r²SCAN single point with electric field gradients (7 atoms, 3,750 k-points): 67 s on 16 vCPUs (Intel Xeon).", "Our DFT code, r²SCAN single point with electric field gradients on a coarser k-mesh as a check (7 atoms, 1,728 k-points): 1.7 min on 4 vCPUs (Intel Xeon).", "Our DFT code, r²SCAN single point (7 atoms, 784 k-points): 36 s on 4 vCPUs (AMD EPYC).", "Together these used 27 vCPU-minutes."]}}